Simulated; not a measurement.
{"formula": "Cs2O", "space_group": "R-3m", "property": "point defect", "of": {"defect": "C on O's site"}, "method": {"name": "r²SCAN+rVV10 supercell at one k-point, searched from several starting structures in PBEsol, corrected for its size, and set against HSE06's band edges", "program": "VASP 6.6.1, with our DFT code for the band edges and the permittivity, and pydefect 0.10.1 for the correction", "known_error": "Twenty-four acceptors' levels were 0.26 eV from measured ones on average, and mostly too deep; formation energies were 0.5 eV off for Schottky and Frenkel pairs, nearly all in halides, and a like calculation of neutral oxygen vacancies was 0.8 eV off."}, "notes": ["Charges from +4 to −2 were calculated, in a supercell of 48 atoms whose images lie 11.5 Å apart. There, at one mean-value k-point, away from Γ, VASP relaxed 28 defect structures with PBEsol, and then, with r²SCAN+rVV10, the best at each charge that the defect held. A relaxation stops, often at its first step in the second functional, once it is predicted to gain under 4 meV more in the first or 8 meV in the second, and that gain is counted. One that runs out of steps may have up to 50 meV left. The size correction (after Kumagai and Oba) uses a static permittivity of 5.5 to 13.6 by axis.", "Each charge's spin was chosen at a k-point that splits degenerate levels, and in PBEsol unless another came close there, so a higher one may be the true one. Only the nearest neighbours are listed, so longer bonds may be left out.", "The remaining notes are on the crystal's structure and ground state.", "The gap in r²SCAN+rVV10 is typically 20 to 30% too narrow, by our tests."], "caution": "Some of these results are doubtful; see the notes after them.", "values": {"stable_charges": null, "transition_levels": null, "formation_energy_with_fermi_level_at_valence_band_top_eV": null, "formation_energy_with_fermi_level_in_mid_gap_eV": null}, "structure": {"cell": {"a": 4.132, "c": 19.421}, "sites": [["Cs", "6c", 0, 0, 0.2553], ["O", "3a", 0, 0, 0]], "relaxed_in": "r²SCAN+rVV10", "starting_structure": "a measured one from the Crystallography Open Database"}, "ground_state": {"method": "r²SCAN+rVV10", "program": "our DFT code", "energy_above_hull_meV_per_atom": 0, "magnetic_order": "none"}, "notes_on_the_results": {"notes": ["The band edges are HSE06's, by our DFT code, 2.3 eV apart. Aligned by the mean electrostatic potential, HSE06's valence-band top lies 0.58 eV below r²SCAN+rVV10's, and its conduction-band bottom 0.12 eV above r²SCAN+rVV10's, whose gap is 1.57 eV with the supercell's settings. Unless it is said below, a deep level stays put while those edges move, so its depth changes by that edge's shift.", "The defect's levels aren't settled, since at a charge of −1 and −2 the whole cell rearranged. Started from the same rearrangement, the perfect supercell gains nothing that matters in PBEsol, so the rearrangement is the defect's own, and reaches too far for this cell.", "The study goes on without counting those runs of the defect, so none of the numbers below is settled. As the Fermi level rises through the gap, the defect's charge goes from +3 to +1, then 0. (+3/+1) lies 1.27 eV above the valence-band top and 1.00 eV below the conduction-band bottom. It takes more than one electron at once (negative U), and there the charge +2 lies 0.12 eV higher. (+1/0) isn't settled: at a charge of 0, a further electron may well be held like the one before it, but this method can't show by how much. It isn't known whether the defect can turn negative.", "At a charge of +1, with three unpaired electrons and 71% of the atoms' spin on one C and one O, it has 1 O at 1.28 Å and 1 Cs at 3.02 Å, where O had 6 Cs at 2.83 Å (of which 5 Cs are now 3.05 to 3.42 Å away), and lies 1.0 Å off the site, and one O atom has moved 3.1 Å towards the defect's site. At a charge of +3, with one unpaired electron and 89% of the atoms' spin on one C and one O, it has 1 O at 1.22 Å, where O had 6 Cs at 2.83 Å (of which 6 Cs are now 3.07 to 3.62 Å away), and lies 1.0 Å off the site, and one O atom has moved 2.0 Å towards the defect's site.", "Formation energy, not settled: 3.44 eV with the Fermi level in mid-gap (0.04 eV at the valence-band top and 4.79 eV or less at the conduction-band bottom), under the conditions of growth that favour the defect most, with chemical potentials, counted from the elements at 0 K, of −1.23 eV for C and −3.41 eV for O, in equilibrium with solid Cs₁₁O₃ from the Materials Project and solid Cs₂CO₃ from the Materials Project.", "At a charge of +2 the defect can capture a hole from the valence-band top, which frees 1.38 eV. Its luminescence isn't settled, since its levels aren't, so these numbers are only for information. The atoms then move, by 3.9 amu^½ Å in mass-weighted distance, and give 0.39 eV to phonons, so the emission peaks at 0.99 eV. Of that relaxation, 0.17 eV is the correction for the cell's size, mostly for the ions' polarisation beyond it. The motion and its forces are only those within the cell. By the forces that set off that motion, the phonons' mean energy is 86 meV, and so the Huang–Rhys factor is 4.6. That makes the band 0.43 eV wide at half its height in the cold, and 0.45 eV at 300 K. The two states' parabolas cross 0.63 eV up, which is the classical barrier to capture without light. Any error in HSE06's gap passes into these energies. This capture is at the level (+3/+2), 1.38 eV above the valence-band top and 0.88 eV below the conduction-band bottom. That isn't among the levels above, since the state at a charge of +2 misses being stable by 0.12 eV where it comes nearest. In that state, it has 1 O at 1.26 Å and 2 Cs at 2.97 Å, where O had 6 Cs at 2.83 Å (of which 4 Cs are now 3.04 to 3.71 Å away), and lies 1.0 Å off the site, and one O atom has moved 1.8 Å towards the defect's site.", "At a charge of −1 and −2 at least one starting structure didn't settle, or rearranged the whole cell, and is left out.", "These further numbers aren't settled. Another state at a charge of −2 isn't counted, since the whole cell rearranged. If it is counted, then by r²SCAN+rVV10's own states, at +4, +3, +2, +1, 0, −1 and −2, (+1/0) lies 0.95 eV inside the conduction band, and the uncounted state at a charge of −2 misses being stable by 1.78 eV. A carrier in a wide orbital is counted from its band edge there, and moves with it from r²SCAN to HSE06. The energy of so spread an electron depends on the cell. At its one k-point, the perfect crystal's lowest empty level lies 0.45 eV above the conduction-band bottom."]}, "run_times": {"this_property": ["Our DFT code, r²SCAN single point, 2 runs (3 atoms): 4 s (108 k-points) and 6 s (500 k-points) on 4 vCPUs (AMD EPYC).", "Our DFT code, r²SCAN single point with band energies, 3 runs (3 atoms, 108 k-points): from 4 s (bands at 11 k-points) to 5 s (bands at 19 k-points) on 4 vCPUs (AMD EPYC), summing to 14 s.", "Our DFT code, HSE06 single point with band energies (3 atoms, 108 k-points, bands at 1 k-point): 6 s on 16 vCPUs (AMD EPYC).", "Our DFT code, r²SCAN single point with band energies (3 atoms, 196 k-points, bands at 4 k-points): 3 s on 4 vCPUs (AMD EPYC 9R45).", "Our DFT code, r²SCAN DFPT Γ-point phonons, permittivity and Born charges with their ground state (3 atoms, 196 k-points, further k-points of its own for the field's response): 29 s on 4 vCPUs (Intel Xeon Platinum 8488C).", "pydefect, finite-size charge corrections, 32 runs: 1 to 3 s each on 4 vCPUs, summing to 63 s.", "Its runs, timed or not, include those on the perfect crystal, and any on an element, but not those behind its hull of competing phases."]}}